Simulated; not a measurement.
{"series": "Pairs of a vacancy of Zn with a defect on a site of Zn in zinc-blende ZnSe, at the charge 0", "what_changes": "the partner", "about": "These values are gathered from the members' own records, and the series may have further members that aren't given here. A pair of members is compared in the methods that have both. The methods disagree on it if two put it in opposite orders, each by more than any stated margin, and it's otherwise too close to tell if one is within that margin. Signs are counted likewise. A percentage is null where the mean size is within the margin. Agreement between methods doesn't show that they're right.", "quantities": [{"quantity": "the relaxation volume, in Å³", "methods_and_checks": ["Plane-wave PAW DFT, from supercells' stresses, with each method on its own lattice. Against measurements, and as a share of their mean size, HSE06 missed the volumes of 12 dopants in Si, Ge, GaAs and diamond by 20% on average, the pressure shifts of 16 levels in Si, Ge, GaAs and InP by 19%, and the traceless dipoles of 6 defects in Si and diamond by 26%, with every clear sign right. Most of those levels' shifts are largely the band's own. No other host was checked, and so no oxide or nitride."], "members": [{"member": "Al on a site of Zn", "HSE06": -7.9, "DD-r²SCAN": -8.0, "r²SCAN": -10.9}, {"member": "In on a site of Zn", "HSE06": 2.4, "DD-r²SCAN": 2.0, "HSEsol": -0.9}], "agreement": {"margin": 0.7, "all methods": {"on_each_member's_sign": {"agree": 1, "disagree": 1}, "on_each_pair's_order": {"agree": 1, "disagree": 0}}, "DD-r²SCAN against HSE06": {"on_each_member's_sign": {"agree": 2, "disagree": 0}, "on_each_pair's_order": {"agree": 1, "disagree": 0}, "mean_difference": -0.25, "mean_absolute_difference_as_percent_of_the_mean_size": 4.9, "mean_absolute_difference_in_changes_between_members_as_percent_of_their_mean_size": 2.9}}}]}